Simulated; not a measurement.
{"formula": "C10H13N3O6", "space_group": "P1", "property": "refractive index and optical absorption", "method": {"name": "r²SCAN+rVV10 by independent particles, moved to HSE06's gap, without excitons, local fields, phonons or spin–orbit coupling", "program": "dft", "known_error": "In our tests on three crystals of molecules or rare-gas atoms the refractive index was 6 to 9% too high, partly because their relaxed cells are denser than the measured ones."}, "notes": ["Local fields, which are strong in a molecule or a molecular ion, would lower the index most along its bonds, and can halve the birefringence, though they hardly changed a carbonate's.", "The onsets rest on HSE06's gap, which is too narrow in such crystals, and leave out excitons, which lower a real edge and so take back much of that error, or reverse it. In our two tests, that gap lay 0.3 and 0.4 eV above the measured edge of absorption.", "Coordinates of k are in the reciprocal axes of the conventional cell.", "The remaining notes are on the crystal's structure and ground state.", "In a crystal of molecules, the gap in r²SCAN+rVV10 was typically 35 to 45% narrower than by G₀W₀ in our tests."], "values": {"refractive_index_at_long_wavelengths": 1.69, "electronic_permittivity": 2.85, "refractive_index_at_589_nm": 1.72, "refractive_index_at_589_nm_by_polarisation": {"at 57° from c": 1.56, "at 27° from a": 1.71, "at 35° from c": 1.87}, "birefringence_at_long_wavelengths": 0.278, "birefringence_at_589_nm": 0.308, "abbe_number": 31, "onset_of_direct_absorption_at_1_per_μm_eV": 4.06, "onset_above_band_gap_eV": 0.13, "onset_of_direct_absorption_at_10_per_μm_eV": 4.38, "direct_absorption_at_589_nm_per_μm": 0, "efficiency_of_an_ideal_solar_cell_0.5_μm_thick_by_direct_absorption_percent": 0.0}, "structure": {"cell": {"a": 5.363, "b": 9.218, "c": 12.058, "alpha": 108.34, "beta": 99.7, "gamma": 98.58}, "sites": [["C", "1a", 0, 0, 0], ["C", "1a", -0.0067, 0.0083, 0.793], ["C", "1a", 0.1581, 0.1273, 0.6802], ["C", "1a", 0.164, 0.9276, 0.7419], ["C", "1a", 0.1873, 0.8872, 0.9945], ["C", "1a", 0.3465, 0.5188, 0.2911], ["C", "1a", 0.3629, 0.721, 0.2316], ["C", "1a", 0.5254, 0.6343, 0.18], ["C", "1a", 0.5951, 0.0265, 0.4644], ["C", "1a", 0.62, 0.5398, 0.9731], ["C", "1a", 0.6646, 0.5422, 0.6433], ["C", "1a", 0.6875, 0.6649, 0.0984], ["C", "1a", 0.6919, 0.3857, 0.9761], ["C", "1a", 0.694, 0.2115, 0.2794], ["C", "1a", 0.7093, 0.6228, 0.5708], ["C", "1a", 0.8021, 0.0311, 0.3973], ["C", "1a", 0.8094, 0.4334, 0.6816], ["C", "1a", 0.8429, 0.1072, 0.3215], ["C", "1a", 0.8355, 0.9803, 0.8775], ["C", "1a", 0.9159, 0.6272, 0.5036], ["H", "1a", 0.0364, 0.2444, 0.0577], ["H", "1a", 0.0737, 0.492, 0.5794], ["H", "1a", 0.1247, 0.6804, 0.3541], ["H", "1a", 0.1965, 0.2086, 0.6348], ["H", "1a", 0.22, 0.8239, 0.7511], ["H", "1a", 0.2402, 0.1809, 0.1478], ["H", "1a", 0.2988, 0.1868, 0.0185], ["H", "1a", 0.2203, 0.4565, 0.9547], ["H", "1a", 0.2756, 0.6185, 0.9209], ["H", "1a", 0.2979, 0.4378, 0.3355], ["H", "1a", 0.3055, 0.4457, 0.827], ["H", "1a", 0.3196, 0.8278, 0.2228], ["H", "1a", 0.3934, 0.9741, 0.6186], ["H", "1a", 0.4338, 0.1582, 0.387], ["H", "1a", 0.4942, 0.5532, 0.6801], ["H", "1a", 0.6215, 0.4222, 0.2061], ["H", "1a", 0.5763, 0.6952, 0.554], ["H", "1a", 0.6618, 0.7767, 0.0903], ["H", "1a", 0.7336, 0.584, 0.9192], ["H", "1a", 0.7014, 0.0595, 0.8901], ["H", "1a", 0.7224, 0.86, 0.8407], ["H", "1a", 0.8919, 0.6737, 0.1349], ["H", "1a", 0.8658, 0.9791, 0.0552], ["H", "1a", 0.8791, 0.2141, 0.7653], ["H", "1a", 0.9384, 0.9617, 0.4165], ["H", "1a", 1.0134, 0.0954, 0.285], ["O", "1a", 0.033, 0.424, 0.6588], ["O", "1a", 0.0972, 0.5498, 0.5147], ["O", "1a", 0.0991, 0.7496, 0.92], ["O", "1a", 0.4054, 0.9401, 0.064], ["O", "1a", 0.4112, 0.1018, 0.4519], ["O", "1a", 0.4736, 0.2243, 0.3053], ["O", "1a", 0.5124, 0.2685, 0.9481], ["O", "1a", 0.6015, 0.9499, 0.532], ["O", "1a", 0.7043, 0.3565, 0.7362], ["O", "1a", 0.7931, 0.2835, 0.2203], ["O", "1a", 0.9111, 0.7049, 0.4367], ["O", "1a", 0.9308, 0.3928, 0.0097], ["N", "1a", -0.0044, 0.1328, 0.7528], ["N", "1a", 0.1521, 0.1634, 0.0607], ["N", "1a", 0.2553, 0.647, 0.3001], ["N", "1a", 0.2629, 0.0043, 0.673], ["N", "1a", 0.3413, 0.5134, 0.9158], ["N", "1a", 0.5093, 0.5074, 0.2182]], "relaxed_in": "r²SCAN+rVV10", "starting_structure": "a measured one from the Crystallography Open Database"}, "ground_state": {"method": "r²SCAN+rVV10", "program": "dft", "energy_above_hull_meV_per_atom": 173, "magnetic_order": "none"}, "notes_on_the_results": {"notes": ["Every transition is moved up by 1.13 eV, which makes the least direct gap 3.93 eV, as in HSE06. That is also its band gap.", "The transition across r²SCAN+rVV10's least direct gap, at the zone-boundary point k = (0.5, −0.5, 0), is weak: its Kane energy 2|p|²/m is 0.02 eV, as a mean over polarisations. The first transition at that point whose mean Kane energy is 1 eV or more lies 1.76 eV higher.", "Some polarisation reaches 1 per μm at 4.02 eV, and each has done so by 5.09 eV. But they don't all reach it at once until 6.43 eV.", "Up to 11 eV, the mean ε₂, smoothed by 0.1 eV, has peaks of 0.68 at 4.4 eV, 3.8 at 5.7 eV, 1.7 at 6.6 eV and 2.2 at 8.5 eV.", "The remaining notes are on the crystal's structure and ground state.", "Its volume ends 6% smaller than in the measured structure from which it began. The calculation leaves out thermal and zero-point expansion."]}, "run_times": {"this_property": ["HSE06 single point with band energies (64 atoms, 24 k-points, bands at 5 k-points): 65 s on 32 vCPUs (Intel Xeon).", "r²SCAN+rVV10 single point with independent-particle optics (64 atoms, 36 k-points, 18-point k-mesh for the optics, 246 bands, k·p interpolation between the k-points): 81 s on 16 vCPUs (Intel Xeon).", "r²SCAN+rVV10 single point with independent-particle optics (64 atoms, 36 k-points, 1 k-point for the optics, 86 empty bands): 72 s on 16 vCPUs (Intel Xeon).", "Together these used 75 vCPU-minutes."]}}